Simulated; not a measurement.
{"formula": "CsN3", "space_group": "I4/mcm", "property": "phonon spectrum", "method": {"name": "harmonic phonons by finite displacements in r²SCAN", "program": "The DFT code for the forces and phonopy 4.13 for the interpolation, with our own scripts for the force constants and sums", "known_error": "In our tests of r²SCAN on insulators without moments, the highest optical frequency at Γ, without any longitudinal shift, was typically 1.3% from the measured one (91 crystals) and the entropy at 298 K 1.2% (62), with nine in ten within about 6 and 4%, but one soft polar mode was 30% too low."}, "notes": ["The force constants are from frozen waves at 13 distinct wavevectors, on a superlattice that is at least 24 Å across.", "The LO–TO splitting is from Born charges and ε∞ found by perturbation theory with r²SCAN.", "The optical frequencies at Γ are without the shift of the longitudinal modes.", "The sums over the modes are given whether or not the crystal survives to each temperature, and leave out anharmonicity and thermal expansion.", "An instability between the calculated wavevectors could be missed, as could a weak one to a uniform strain.", "The Debye temperature is that of a Debye spectrum with the same mean frequency, and can lie far from the usual one, which rests on the sound waves.", "The dispersion's lines are in the reciprocal axes of the conventional cell, and run from Γ up to the wave that doubles the primitive cell. A point with * is interpolated, which is least sure for the lowest branches, and can make a real mode imaginary. At ζ = 0 the longitudinal modes have their shift for that direction.", "Wavevectors q are in the reciprocal axes of the conventional cell.", "The remaining notes are on the crystal's structure and ground state.", "r²SCAN makes azides too stable beside N₂. So an azide can seem stable though the real one would release energy by giving off N₂.", "The gap in r²SCAN is typically 20 to 30% too narrow, by our tests."], "values": {"has_imaginary_modes": false, "highest_frequency_cm-1": 2143, "optical_frequencies_at_gamma_cm-1": [45, 45, 70, 90, 90, 93, 103, 112, 112, 124, 124, 144, 156, 657, 658, 658, 659, 1357, 1358, 2091, 2091], "highest_longitudinal_frequency_at_gamma_cm-1": 2143, "frequencies_at_zone_boundary_cm-1": {"q = (1/2, 1/2, 0)": [33, 34, 37, 44, 64, 78, 85, 86, 96, 102, 110, 122, 138, 140, 148, 155, 657, 657, 658, 659, 1358, 1358, 2090, 2137], "q = (1/2, 0, 1/2)": [40, 40, 43, 43, 64, 64, 90, 90, 101, 101, 116, 116, 125, 125, 163, 163, 658, 658, 658, 658, 1358, 1358, 2106, 2106], "q = (0, 0, 1)": [40, 40, 48, 52, 52, 82, 82, 89, 98, 106, 106, 124, 124, 133, 136, 203, 657, 658, 658, 659, 1358, 1358, 2095, 2095]}, "dispersion_cm-1": {"(ζ, 0, 0)": {"ζ = 0": [0, 0, 0, 45, 45, 70, 90, 93, 103, 105, 112, 112, 124, 144, 153, 156, 657, 658, 659, 659, 1357, 1358, 2091, 2143], "ζ = 1/4*": [15, 19, 36, 45, 47, 69, 94, 95, 101, 103, 113, 119, 122, 135, 155, 160, 657, 658, 658, 659, 1358, 1358, 2092, 2138], "ζ = 1/2": [28, 36, 46, 46, 58, 72, 91, 92, 99, 99, 109, 120, 124, 131, 151, 177, 657, 658, 658, 659, 1358, 1358, 2091, 2126], "ζ = 3/4*": [37, 42, 46, 47, 58, 78, 83, 86, 98, 104, 107, 121, 122, 135, 142, 194, 657, 658, 658, 659, 1357, 1358, 2093, 2106], "ζ = 1": [40, 40, 48, 52, 52, 82, 82, 89, 98, 106, 106, 124, 124, 133, 136, 203, 657, 658, 658, 659, 1358, 1358, 2095, 2095]}, "(ζ, ζ, 0)": {"ζ = 0": [0, 0, 0, 45, 45, 70, 90, 93, 103, 105, 112, 112, 124, 144, 153, 156, 657, 658, 659, 659, 1357, 1358, 2091, 2143], "ζ = 1/8*": [9, 11, 28, 44, 47, 69, 88, 94, 102, 106, 113, 115, 123, 145, 151, 155, 657, 658, 659, 659, 1357, 1358, 2091, 2141], "ζ = 1/4": [21, 22, 42, 48, 50, 67, 88, 96, 98, 101, 112, 123, 125, 146, 147, 155, 657, 658, 658, 659, 1358, 1358, 2091, 2140], "ζ = 3/8*": [30, 31, 39, 46, 66, 66, 87, 87, 97, 101, 110, 123, 136, 141, 147, 155, 657, 657, 658, 659, 1357, 1358, 2090, 2139], "ζ = 1/2": [33, 34, 37, 44, 64, 78, 85, 86, 96, 102, 110, 122, 138, 140, 148, 155, 657, 657, 658, 659, 1358, 1358, 2090, 2137]}, "(0, 0, ζ)": {"ζ = 0": [0, 0, 0, 45, 45, 70, 90, 90, 93, 112, 112, 124, 124, 144, 156, 159, 658, 658, 658, 659, 1357, 1358, 2091, 2091], "ζ = 1/4*": [11, 11, 29, 46, 46, 69, 87, 87, 94, 112, 112, 123, 123, 143, 156, 163, 658, 658, 658, 659, 1357, 1358, 2091, 2091], "ζ = 1/2": [25, 25, 49, 49, 57, 63, 87, 87, 96, 109, 109, 124, 124, 140, 149, 179, 658, 658, 658, 658, 1358, 1358, 2093, 2093], "ζ = 3/4*": [37, 37, 52, 52, 53, 79, 86, 86, 97, 107, 107, 124, 124, 137, 139, 196, 657, 658, 658, 659, 1358, 1358, 2094, 2094], "ζ = 1": [40, 40, 48, 52, 52, 82, 82, 89, 98, 106, 106, 124, 124, 133, 136, 203, 657, 658, 658, 659, 1358, 1358, 2095, 2095]}}, "density_of_states": {"bin_width_cm-1": 200, "percent_of_modes": [67, 0, 0, 17, 0, 0, 8, 0, 0, 0, 8]}, "mean_frequency_cm-1": 460, "mean_frequency_by_element_cm-1": {"Cs": 55, "N": 595}, "debye_temperature_of_the_mean_frequency_K": 882, "widest_gap_cm-1": 731, "branch_groups": [{"branches": 16, "range_cm-1": [0, 203], "kinetic_energy_percent": {"N": 63, "Cs": 37}}, {"branches": 4, "range_cm-1": [657, 659], "kinetic_energy_percent": {"N": 100}}, {"branches": 2, "range_cm-1": [1357, 1359], "kinetic_energy_percent": {"N": 100}}, {"branches": 2, "range_cm-1": [2090, 2143], "kinetic_energy_percent": {"N": 100}}], "zero_point_energy_meV_per_atom": 85.5, "vibrational_free_energy_meV_per_atom": {"50 K": 84, "100 K": 78, "200 K": 56, "298 K": 26, "600 K": -101, "1000 K": -321}, "vibrational_entropy_J_per_K_mol_atoms": {"50 K": 6.9, "100 K": 15.3, "200 K": 26.1, "298 K": 33.1, "600 K": 46.9, "1000 K": 58.2}, "isochoric_heat_capacity_J_per_K_mol_atoms": {"50 K": 9.7, "100 K": 14.2, "200 K": 16.8, "298 K": 18.3, "600 K": 21.2, "1000 K": 23.0}, "isochoric_specific_heat_at_298_K_J_per_g_K": 0.42, "mean_on_site_force_constant_N_per_m": {"Cs": 29, "N": 662}, "rms_displacement_along_one_axis_at_298_K_Å": {"Cs": 0.181, "N": 0.202}, "rms_displacement_along_one_axis_at_0_K_Å": {"Cs": 0.053, "N": 0.085}, "rms_displacement_by_axis_at_298_K_Å": {"Cs": {"c": 0.165, "perpendicular to c": 0.188}, "N": {"c": 0.226, "perpendicular to c": 0.188}}}, "measured": ["Measured: highest zone-centre phonon 2022 cm⁻¹ (azide antisymmetric stretch (nu3), infrared active).", "Measured: standard entropy 134 J/(mol K) (tetragonal)."], "structure": {"cell": {"a": 6.573, "c": 8.089}, "sites": [["Cs", "4a", 0, 0, 0.25], ["N", "4d", 0, 0.5, 0], ["N", "8h", 0.1267, 0.6267, 0]], "relaxed_in": "r²SCAN", "starting_structure": "a measured one from the Crystallography Open Database"}, "ground_state": {"method": "r²SCAN", "program": "dft", "energy_above_hull_meV_per_atom": 0, "magnetic_order": "none"}, "notes_on_the_results": {"notes": ["The zone's boundary is listed only where a wave doubles the cell. The softest mode there has 94% of its kinetic energy on Cs, and moves the atoms mostly perpendicular to c. Cs moves furthest."]}, "run_times": {"this_property": ["r²SCAN single point, 21 runs: from 7 s (8 atoms, 4×4×4 k-mesh) to 20 s (16 atoms, 32 k-points) on 4 vCPUs (AMD EPYC), summing to 5.2 min.", "r²SCAN single point, 49 runs (32 atoms, 16 k-points): 7 to 19 s each on 16 vCPUs (AMD EPYC), summing to 10 min.", "r²SCAN DFPT permittivity and Born charges with their ground state (8 atoms, 75 k-points, further k-points of its own for the field's response): 12 s on 4 vCPUs (Intel Xeon Platinum 8488C).", "phonopy, phonon spectrum and thermal properties from given force constants (8 atoms): 2 s on 4 vCPUs (AMD EPYC).", "phonopy, phonon density of states from given force constants (8 atoms): 2 s on 4 vCPUs (AMD EPYC).", "phonopy, phonon dispersion from given force constants (8 atoms): 1 s on 4 vCPUs (AMD EPYC).", "Together these used 3.1 vCPU-hours."]}}